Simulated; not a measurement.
{"formula": "Mg2Si2AsP3", "space_group": "C2", "property": "point defect", "of": {"defect": "As vacancy"}, "method": {"name": "DD-RSH-CAM supercell at one k-point, with the atoms held where r²SCAN left them after a search in PBEsol, and corrected for its size", "program": "VASP 6.6.1, with our DFT code for the band gap and the permittivities, and pydefect 0.10.1 for the correction", "known_error": "Seven anion vacancies' levels were 0.2 eV from measured ones on average."}, "notes": ["Charges from +3 to −1 were calculated, in a supercell of 48 atoms whose images lie 10.5 Å apart. There, at one mean-value k-point, away from Γ, VASP relaxed 13 defect structures with PBEsol, and then, with r²SCAN, the best at each charge that the defect held. A relaxation stops, often at its first step in the second functional, once it is predicted to gain under 4 meV more in the first or 8 meV in the second, and that gain is counted. One that runs out of steps may have up to 50 meV left. The size correction (after Kumagai and Oba) uses a static permittivity of 10.2 to 10.6 by axis.", "The remaining notes are on the crystal's structure and ground state.", "The gap in r²SCAN is typically 20 to 30% too narrow, by our tests."], "caution": "Some of these results are doubtful; see the notes after them.", "structure": {"cell": {"a": 11.771, "b": 5.752, "c": 5.788, "beta": 118.86}, "sites": [["Mg", "4c", 0.129, 0, 0.8723], ["Si", "4c", 0.127, 0.512, 0.3821], ["As", "2a", 0, 0.2937, 0], ["P", "2b", 0, 0.7171, 0.5], ["P", "4c", 0.2502, 0.2594, 0.7063]], "relaxed_in": "r²SCAN", "starting_structure": "a calculated one from the Open Quantum Materials Database"}, "values": {"host_band_gap_eV": 2.09, "stable_charges": [3, 2, 1, 0, -1], "transition_levels": [{"charges": "+3/+2", "above_valence_band_eV": 0.43, "below_conduction_band_eV": 1.66}, {"charges": "+2/+1", "above_valence_band_eV": 0.53, "below_conduction_band_eV": 1.56}, {"charges": "+1/0", "above_valence_band_eV": 1.0, "below_conduction_band_eV": 1.09}, {"charges": "0/-1", "above_valence_band_eV": 1.37, "below_conduction_band_eV": 0.72}]}, "ground_state": {"method": "r²SCAN", "program": "our DFT code", "energy_above_hull_meV_per_atom": 3, "magnetic_order": "none"}, "notes_on_the_results": {"notes": ["VASP then ran DD-RSH-CAM on five of the defect's structures and on the perfect cell, with the atoms held. Those are the states that were stable in r²SCAN or might become so, and the hybrid hasn't tested any other charge. The valence-band top is the perfect cell's highest level, moved by r²SCAN's step from its k-point to the true top, and the gap of 2.1 eV is DD-RSH-CAM's by our DFT code. DD-RSH-CAM's share of exact exchange falls from 100% at short range to 13% at long range, which is the inverse of the crystal's electronic permittivity, and is half way between at 0.4 Å.", "As the Fermi level rises through the gap, the defect's charge goes from +3 to +2, then +1, then 0, then −1. (+3/+2) lies 0.43 eV above the valence-band top and 1.66 eV below the conduction-band bottom. (+2/+1) lies 0.53 eV above the valence-band top and 1.56 eV below the conduction-band bottom. (+1/0) lies 1.00 eV above the valence-band top and 1.09 eV below the conduction-band bottom. (0/−1) lies 1.37 eV above the valence-band top and 0.72 eV below the conduction-band bottom.", "Counting from the valence-band top, the study from r²SCAN's energies, in HSE06's gap of 1.9 eV, has (+3/+2) at 0.28 eV; (+2/+1) at 0.34 eV; (+1/0) at 0.90 eV; (0/−1) at 1.30 eV. That puts (+3/+2) 1.65 eV, (+2/+1) 1.59 eV, (+1/0) 1.03 eV and (0/−1) 0.63 eV below HSE06's conduction-band bottom.", "At a charge of +3, its 2 nearest Si (at first 2.35 Å away) move about 0.55 Å outwards, and its 2 nearest Mg (at first 2.61 Å away) move about 0.35 Å outwards. At a charge of +2, with one unpaired electron and 53% of the atoms' spin on one Si, its 2 nearest Si (at first 2.35 Å away) move by 0.1 to 0.5 Å outwards, and its 2 nearest Mg (at first 2.61 Å away) move about 0.25 Å outwards. At a charge of +1, its 2 nearest Si (at first 2.35 Å away) move about 0.15 Å inwards, and its 2 nearest Mg (at first 2.61 Å away) move about 0.1 Å outwards. At a charge of 0, with one unpaired electron and 55% of the atoms' spin on two Si, its 2 nearest Si (at first 2.35 Å away) move about 0.1 Å inwards, and its 2 nearest Mg (at first 2.61 Å away) move about 0.25 Å inwards. At a charge of −1, its 2 nearest Si (at first 2.35 Å away) move about 0.2 Å inwards, and its 2 nearest Mg (at first 2.61 Å away) move about 0.45 Å inwards.", "The charge +2 is stable by only 0.05 eV, which is within this method's error, so it may not be stable at all."]}, "run_times": {"this_property": ["Our DFT code, r²SCAN DFPT permittivity and Born charges with their ground state (8 atoms, 96 k-points, further k-points of its own for the field's response): 26 s on 16 vCPUs (AMD EPYC).", "Our DFT code, RPA@r²SCAN dielectric matrix at one q-point with its ground state (8 atoms, 4 k-points, 716 empty bands, 150 eV screening cutoff): 12 s on 16 vCPUs (AMD EPYC).", "Our DFT code, DD-RSH-CAM single point (8 atoms, 60 k-points): 42 s on 16 vCPUs (AMD EPYC).", "Our DFT code, DD-RSH-CAM's screened stand-in single point with band energies (8 atoms, 60 k-points, bands at 4 k-points): 65 s on 16 vCPUs (AMD EPYC).", "Our DFT code, r²SCAN single point (8 atoms, 60 k-points): 11 s on 4 vCPUs (AMD EPYC).", "Our DFT code, HSE06 single point with band energies (8 atoms, 60 k-points, bands at 4 k-points): 62 s on 16 vCPUs (AMD EPYC).", "Our DFT code, r²SCAN single point with band energies (8 atoms, 5×5×5 k-mesh, bands at 4 k-points): 10 s on 4 vCPUs (AMD EPYC).", "Our DFT code, r²SCAN DFPT Γ-point phonons, permittivity and Born charges with their ground state (8 atoms, 96 k-points, further k-points of its own for the field's response): 38 s on 16 vCPUs (AMD EPYC).", "pydefect, finite-size charge corrections, 18 runs: 2 to 3 s each on 4 vCPUs (AMD EPYC), summing to 46 s.", "Its runs, timed or not, include those on the perfect crystal, and the semilocal search for the defect's structures."]}}